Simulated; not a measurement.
{"material": "Cu(111) on Sr₂TiO₄(001) (K₂NiF₄ structure)", "family": "metal films on oxides and halides", "design": {"metal": "Cu(111)", "substrate": "Sr2TiO4(001)"}, "interface": "Cu(111) on Sr₂TiO₄(001) (K₂NiF₄ structure)", "metal_structure": "fcc", "model": "A clean film on a clean face, at 0 K. It is strained to a common cell with at least six of its atoms to a layer, and never to a smaller one or a multiple of that, even where the two lattices match, so it usually meets the face at many different sites. The work of adhesion is the work to part them, or twice the metal's surface energy if that is less. The contact angle follows from it by the Young–Dupré equation.", "method": "r²SCAN+rVV10 with PAW at 450 eV, in the DFT code. The learned potential PET-MAD searched for the face's reconstruction and the film's placing, and DFT relaxed the lowest that it found, with the ceramic's lower half held and the film's outer layers rigid. There is no dipole correction. Each material's crystal and surface energy, and an insulator's band edges, were calculated once beforehand, and aren't among this design's timed runs.", "check_against_measurements": {"summary": "The work of adhesion was compared with published wetting, mostly read at second hand (Harding 1970, Ogino 1973, Li 1992, Gladkikh 2015, and others). Nearly all is of liquid drops, whose works were divided by 0.78, the median ratio of the liquids' measured tensions to the calculated surface energies. On 46 pairs, changes were 0.73 J/m² off, against 0.84 for predicting none, but changes of substrate alone were no better than predicting none, and Fe, Co and Ni on silica came out about 1 J/m² too low. So the least change is supported only for a change of metal. A single contact angle, fitted to all pairs, does better, at 0.60. Pairs that reacted in the laboratory were left out, though some are allowed here, such as Ti on MgO. The angle was not scored, and the height and the barrier are unchecked. Three pairs that were found later, on Y₂O₃ and BaTiO₃, were missed by 0.4 to 0.6 J/m², and leave those figures nearly as they are. Only 16 of the listed crystals were compared, so the rest are unchecked, as are films of Sb, Bi and compounds.", "properties": {"work of adhesion": {"bar": "missed, with an error in a change of 0.73 J/m² where at most 0.45 was allowed, and 73% of signs right where 80% were needed", "least_change_taken_as_resolved": "0.8 J/m²"}}, "failed": {"a work of adhesion's change between two substrates": "an error in a change of 0.68 J/m², against a bar of 0.45 and 0.60 for predicting no change"}}, "known_limit": "The work to part is the strained film's, while the metal's surface energy is the unstrained one. The contact angle, the cap on the work of adhesion and any interface energy therefore mix the two, and may be biased where the strain changes the film's area by over 5%, as it does in this cell. The size of that bias wasn't calculated.", "warnings": ["A barrier below about 1 eV may be no barrier at all, since r²SCAN's Fermi level stops near its own conduction edge, which lies up to 0.8 eV below HSE06's.", "There is no Hubbard U, and no spin unless the metal is a magnet, so electrons that pass to the oxide's cations are poorly described."], "work_of_adhesion_J_per_m2": 0.99, "work_to_part_J_per_m2": 0.99, "work_to_part_before_sides_relax_J_per_m2": 1.5, "work_to_part_by_PET_MAD_J_per_m2": 0.64, "contact_angle_degrees": 118, "metal_surface_energy_J_per_m2": 1.85, "ceramic_surface_energy_mean_of_both_faces_J_per_m2": 0.91, "first_layer_above_highest_ceramic_atom_angstrom": 2.58, "first_layer_to_nearest_ceramic_atom": {"Cu–O": {"least_angstrom": 2.0, "mean_angstrom": 3.06}, "Cu–Sr": {"least_angstrom": 3.03, "mean_angstrom": 3.26}, "Cu–Ti": {"least_angstrom": 3.99, "mean_angstrom": 4.9}}, "in_the_top_angstrom_of_a_cell_of_the_bare_face": "1 O and 1 Sr", "area_angstrom2": 75.1, "film_principal_strains": [-0.0267, -0.0634], "angle_as_laid_between_film_shortest_in_plane_bond_and_face_shortest_repeat_degrees": 12.5, "k_mesh": [3, 3, 1], "electron_barrier_with_HSE06_edges_eV": 0.81, "ceramic_HSE06_gap_on_its_mesh_eV": 3.54, "barrier_range_over_the_middle_atoms_eV": 0.52, "barrier_definition": "The bulk's HSE06 conduction edge, lined up on the electrostatic potential at the slab's middle atoms, less the slab's r²SCAN+rVV10 Fermi level. The range is the span of those atoms' line-ups. That span is between single sites of a thin, relaxed slab, and isn't the mean's error. In 173 test designs the innermost atoms alone moved the mean by at most about 0.25 eV.", "bulk_HSE06_and_r2SCAN_edges_seconds_on_16_CPUs": 85, "crystals": ["Sr₂TiO₄ is indexed in I4/mmm, with a = 3.875 Å, c = 12.558 Å, as DFT relaxed it. It started from the Crystallography Open Database's entry 1517788, which PET-MAD relaxed first."], "structure_relaxed_by_PET_MAD": {"cell_angstrom": [[3.875, 7.75, 0.0], [-7.75, 3.875, 0.0], [0.0, 0.0, 30.421]], "elements": ["O", "O", "O", "O", "O", "Sr", "Sr", "Sr", "Sr", "Sr", "Ti", "Ti", "Ti", "Ti", "Ti", "O", "O", "O", "O", "O", "O", "O", "O", "O", "O", "Sr", "Sr", "Sr", "Sr", "Sr", "O", "O", "O", "O", "O", "O", "O", "O", "O", "O", "Sr", "Sr", "Sr", "Sr", "Sr", "Ti", "Ti", "Ti", "Ti", "Ti", "O", "O", "O", "O", "O", "O", "O", "O", "O", "O", "Sr", "Sr", "Sr", "Sr", "Sr", "O", "O", "O", "O", "O", "Cu", "Cu", "Cu", "Cu", "Cu", "Cu", "Cu", "Cu", "Cu", "Cu", "Cu", "Cu", "Cu", "Cu", "Cu", "Cu", "Cu", "Cu", "Cu", "Cu", "Cu", "Cu", "Cu", "Cu", "Cu", "Cu", "Cu", "Cu", "Cu", "Cu", "Cu", "Cu", "Cu", "Cu", "Cu", "Cu", "Cu", "Cu", "Cu", "Cu", "Cu", "Cu", "Cu", "Cu", "Cu", "Cu", "Cu", "Cu", "Cu", "Cu", "Cu", "Cu", "Cu", "Cu", "Cu", "Cu", "Cu", "Cu", "Cu", "Cu"], "positions_angstrom": [[-3.874, 3.878, 5.5], [-3.874, 7.753, 5.5], [0.001, 0.003, 5.5], [0.001, 3.878, 5.5], [0.001, 7.753, 5.5], [-1.941, 5.809, 5.659], [-1.941, 9.684, 5.659], [-5.816, 5.809, 5.659], [1.934, 5.809, 5.659], [-1.941, 1.934, 5.659], [-3.876, 3.873, 7.447], [-3.876, 7.748, 7.447], [-3.876, 11.623, 7.447], [-0.001, 3.873, 7.447], [-0.001, 7.748, 7.447], [-1.939, 3.872, 7.456], [-1.939, 7.747, 7.456], [-5.814, 3.872, 7.456], [1.936, 3.872, 7.456], [1.936, 7.747, 7.456], [-3.879, 5.811, 7.457], [-3.879, 9.686, 7.457], [-0.004, 1.936, 7.457], [-0.004, 5.811, 7.457], [-0.004, 9.686, 7.457], [-1.938, 5.812, 9.307], [-1.938, 9.687, 9.307], [-5.812, 5.812, 9.307], [1.938, 5.812, 9.307], [-1.938, 1.938, 9.307], [-3.875, 3.875, 9.466], [-3.875, 7.75, 9.466], [0.0, 0.0, 9.466], [0.0, 3.875, 9.466], [0.0, 7.75, 9.466], [-1.93, 5.816, 11.771], [-1.959, 9.7, 11.807], [-5.844, 5.831, 11.836], [1.976, 5.794, 11.839], [-1.914, 1.926, 11.803], [-3.866, 3.891, 11.942], [-3.852, 7.74, 11.954], [0.002, 0.0, 11.951], [-0.021, 3.888, 11.952], [-0.011, 7.735, 11.944], [-1.938, 5.814, 13.814], [-1.926, 9.677, 13.777], [-5.829, 5.825, 13.788], [1.953, 5.804, 13.792], [-1.952, 1.949, 13.77], [-3.896, 5.824, 13.792], [-3.859, 9.675, 13.842], [-0.011, 1.953, 13.834], [0.028, 5.804, 13.799], [0.002, 9.69, 13.737], [-1.942, 3.875, 13.753], [-1.927, 7.754, 13.759], [-5.82, 3.876, 13.807], [1.942, 3.878, 13.879], [1.95, 7.753, 13.805], [-3.909, 3.93, 15.595], [-3.841, 7.736, 15.69], [-0.003, 0.004, 15.607], [-0.035, 3.887, 15.682], [0.034, 7.693, 15.612], [-1.936, 5.814, 15.681], [-1.842, 9.63, 15.785], [-5.857, 5.756, 15.827], [1.989, 5.885, 15.837], [-2.025, 1.999, 15.778], [-4.166, 14.605, 18.704], [-4.836, 12.297, 18.716], [-1.599, 17.807, 17.812], [-1.933, 15.508, 18.701], [-6.025, 16.174, 18.621], [-6.374, 13.882, 17.71], [-7.22, 11.827, 18.745], [-3.778, 17.081, 18.654], [-7.842, 17.787, 18.685], [-8.315, 15.392, 18.661], [-9.116, 13.262, 17.722], [-5.59, 18.699, 18.653], [-2.28, 13.218, 17.793], [-10.675, 14.834, 18.69], [-7.446, 20.26, 18.713], [-3.272, 15.605, 20.785], [-3.743, 13.241, 20.724], [-4.274, 10.907, 20.72], [-0.94, 16.363, 20.808], [-5.082, 17.141, 20.746], [-5.591, 14.79, 20.7], [-6.071, 12.484, 20.826], [-2.702, 17.929, 20.638], [-6.888, 18.702, 20.77], [-7.387, 16.352, 20.767], [-7.87, 13.971, 20.519], [-4.549, 19.442, 20.826], [-9.224, 17.902, 20.7], [-9.672, 15.576, 20.78], [-10.18, 13.269, 20.704], [-2.284, 16.566, 22.865], [-2.801, 14.241, 22.865], [-3.318, 11.916, 22.865], [-3.834, 9.591, 22.865], [-4.093, 18.116, 22.865], [-4.609, 15.79, 22.865], [-5.126, 13.466, 22.865], [-5.643, 11.141, 22.865], [-5.901, 19.666, 22.865], [-6.418, 17.34, 22.865], [-6.934, 15.016, 22.865], [-7.451, 12.691, 22.865], [-8.226, 18.89, 22.865], [-8.743, 16.566, 22.865], [-9.259, 14.241, 22.865], [-4.179, 14.499, 24.921], [-4.696, 12.174, 24.921], [-1.337, 17.599, 24.921], [-1.854, 15.274, 24.921], [-5.987, 16.049, 24.921], [-6.504, 13.724, 24.921], [-7.02, 11.399, 24.921], [-3.662, 16.824, 24.921], [-7.795, 17.599, 24.921], [-8.312, 15.274, 24.921], [-8.829, 12.949, 24.921], [-5.47, 18.374, 24.921], [-2.37, 12.949, 24.921], [-10.637, 14.499, 24.921], [-7.279, 19.924, 24.921]]}, "structure_relaxed_by_DFT": {"cell_angstrom": [[3.875, 7.75, 0.0], [-7.75, 3.875, 0.0], [0.0, 0.0, 30.421]], "elements": ["O", "O", "O", "O", "O", "Sr", "Sr", "Sr", "Sr", "Sr", "Ti", "Ti", "Ti", "Ti", "Ti", "O", "O", "O", "O", "O", "O", "O", "O", "O", "O", "Sr", "Sr", "Sr", "Sr", "Sr", "O", "O", "O", "O", "O", "O", "O", "O", "O", "O", "Sr", "Sr", "Sr", "Sr", "Sr", "Ti", "Ti", "Ti", "Ti", "Ti", "O", "O", "O", "O", "O", "O", "O", "O", "O", "O", "Sr", "Sr", "Sr", "Sr", "Sr", "O", "O", "O", "O", "O", "Cu", "Cu", "Cu", "Cu", "Cu", "Cu", "Cu", "Cu", "Cu", "Cu", "Cu", "Cu", "Cu", "Cu", "Cu", "Cu", "Cu", "Cu", "Cu", "Cu", "Cu", "Cu", "Cu", "Cu", "Cu", "Cu", "Cu", "Cu", "Cu", "Cu", "Cu", "Cu", "Cu", "Cu", "Cu", "Cu", "Cu", "Cu", "Cu", "Cu", "Cu", "Cu", "Cu", "Cu", "Cu", "Cu", "Cu", "Cu", "Cu", "Cu", "Cu", "Cu", "Cu", "Cu", "Cu", "Cu", "Cu", "Cu", "Cu", "Cu"], "positions_angstrom": [[-3.874, 3.878, 5.5], [-3.874, 7.753, 5.5], [0.001, 0.003, 5.5], [0.001, 3.878, 5.5], [0.001, 7.753, 5.5], [-1.941, 5.809, 5.659], [-1.941, 9.684, 5.659], [-5.816, 5.809, 5.659], [1.934, 5.809, 5.659], [-1.941, 1.934, 5.659], [-3.876, 3.873, 7.447], [-3.876, 7.748, 7.447], [-3.876, 11.623, 7.447], [-0.001, 3.873, 7.447], [-0.001, 7.748, 7.447], [-1.939, 3.872, 7.456], [-1.939, 7.747, 7.456], [-5.814, 3.872, 7.456], [1.936, 3.872, 7.456], [1.936, 7.747, 7.456], [-3.879, 5.811, 7.457], [-3.879, 9.686, 7.457], [-0.004, 1.936, 7.457], [-0.004, 5.811, 7.457], [-0.004, 9.686, 7.457], [-1.938, 5.812, 9.307], [-1.938, 9.687, 9.307], [-5.812, 5.812, 9.307], [1.938, 5.812, 9.307], [-1.938, 1.938, 9.307], [-3.875, 3.875, 9.466], [-3.875, 7.75, 9.466], [0.0, 0.0, 9.466], [0.0, 3.875, 9.466], [0.0, 7.75, 9.466], [-1.935, 5.812, 11.744], [-1.96, 9.706, 11.784], [-5.852, 5.829, 11.816], [1.98, 5.795, 11.817], [-1.914, 1.917, 11.784], [-3.868, 3.889, 11.925], [-3.85, 7.74, 11.935], [0.002, -0.001, 11.935], [-0.022, 3.885, 11.935], [-0.008, 7.735, 11.925], [-1.936, 5.812, 13.789], [-1.92, 9.672, 13.756], [-5.828, 5.82, 13.762], [1.956, 5.802, 13.762], [-1.953, 1.951, 13.752], [-3.899, 5.823, 13.768], [-3.858, 9.672, 13.822], [-0.014, 1.952, 13.82], [0.028, 5.801, 13.769], [0.002, 9.687, 13.715], [-1.946, 3.872, 13.727], [-1.927, 7.751, 13.727], [-5.822, 3.874, 13.794], [1.939, 3.874, 13.857], [1.95, 7.749, 13.794], [-3.905, 3.935, 15.575], [-3.844, 7.732, 15.665], [-0.001, -0.001, 15.582], [-0.029, 3.887, 15.662], [0.036, 7.683, 15.58], [-1.934, 5.811, 15.644], [-1.83, 9.611, 15.762], [-5.86, 5.749, 15.82], [1.99, 5.874, 15.826], [-2.039, 2.007, 15.762], [-4.173, 14.61, 18.67], [-4.805, 12.299, 18.658], [-1.57, 17.788, 17.798], [-1.923, 15.482, 18.668], [-6.03, 16.17, 18.589], [-6.396, 13.867, 17.691], [-7.188, 11.764, 18.686], [-3.759, 17.049, 18.644], [-7.841, 17.766, 18.656], [-8.309, 15.353, 18.649], [-9.095, 13.231, 17.693], [-5.569, 18.661, 18.614], [-2.295, 13.194, 17.785], [-10.683, 14.785, 18.638], [-7.429, 20.213, 18.678], [-3.269, 15.613, 20.745], [-3.75, 13.255, 20.696], [-4.286, 10.922, 20.684], [-0.944, 16.378, 20.758], [-5.087, 17.15, 20.718], [-5.59, 14.803, 20.678], [-6.079, 12.499, 20.756], [-2.717, 17.938, 20.657], [-6.884, 18.714, 20.734], [-7.389, 16.369, 20.729], [-7.885, 14.008, 20.625], [-4.555, 19.46, 20.762], [-9.22, 17.916, 20.691], [-9.69, 15.602, 20.722], [-10.195, 13.285, 20.675], [-2.285, 16.57, 22.826], [-2.802, 14.245, 22.826], [-3.318, 11.92, 22.826], [-3.835, 9.595, 22.826], [-4.093, 18.12, 22.826], [-4.61, 15.795, 22.826], [-5.127, 13.47, 22.826], [-5.643, 11.145, 22.826], [-5.902, 19.67, 22.826], [-6.418, 17.345, 22.826], [-6.935, 15.02, 22.826], [-7.452, 12.695, 22.826], [-8.227, 18.895, 22.826], [-8.743, 16.57, 22.826], [-9.26, 14.245, 22.826], [-4.18, 14.503, 24.882], [-4.696, 12.178, 24.882], [-1.338, 17.603, 24.882], [-1.854, 15.278, 24.882], [-5.988, 16.053, 24.882], [-6.504, 13.728, 24.882], [-7.021, 11.403, 24.882], [-3.663, 16.828, 24.882], [-7.796, 17.603, 24.882], [-8.313, 15.278, 24.882], [-8.83, 12.953, 24.882], [-5.471, 18.378, 24.882], [-2.371, 12.953, 24.882], [-10.638, 14.503, 24.882], [-7.28, 19.928, 24.882]]}, "run_times": ["search of a film's placings with PET-MAD (130 atoms): 97 s on 16 vCPUs (AMD EPYC).", "r²SCAN+rVV10 relaxation of a slab, 5 runs (60 to 130 atoms): 32 to 999 s each on 16 vCPUs (AMD EPYC, Intel Xeon).", "r²SCAN+rVV10 levels of a slab (130 atoms): 136 s on 16 vCPUs (AMD EPYC)."]}